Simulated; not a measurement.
{"formula": "AgCuPtO4", "space_group": "C2/m", "property": "lattice thermal conductivity", "of": {"temperature_K": 600}, "method": {"name": "the phonons' Boltzmann equation with three-phonon, four-phonon and isotope scattering but none by electrons or spins, and wave-like tunnelling between branches, on forces from r²SCAN", "program": "The DFT code, phono3py 4.13 and FourPhonon 1.3, with our own scripts for the force constants", "known_error": "In our test on six metals, against the lattice's part in published calculations that have the electrons' scattering, three came within 15% and three were about 2 to 4 times too high, and four carbides and nitrides that we checked for their high values were 4 to 9 times too high."}, "notes": ["The crystal is taken as perfectly ordered, and any mixing of its elements on one kind of site, as in a solid solution, would usually lower the conductivity, and greatly if their masses differ widely.", "The conductivity is a mean over directions, for the perfect lattice as it is at 0 K, whether or not that survives to this temperature.", "The force constants were fitted to the forces in 50 randomly displaced supercells, without the long-range forces of Born charges, which need a gap.", "The forces are those of the antiferromagnetic state that was calculated, at 0 K. Heat that the spins carry is left out, and so is their scattering of phonons. That scattering would lower the lattice's part, above all where the spins are disordered.", "In r²SCAN the crystal has no gap, or one of under 0.1 eV. Heat that electrons carry, which is most of a good metal's, is left out, and so is their scattering of phonons. In our test, InAs, InSb and black phosphorus, whose calculated gaps are under 0.1 eV, came within 13% of their measured conductivities. Cu, TiC and θ-TaN came within 15% of the lattice's part in published calculations that have that scattering, but W was 4 times as high. Al was about 2 to 3.5 times as high as published even without it. TiN, HfN, TaC and NbC, which were checked for their high values, were 4 to 9 times as high as published lattice parts.", "The strongest bonds set the cubic forces' share, which says little of a loosely held atom.", "The carriers' medians are weighted by the heat that each mode carries, and that of the free path needn't be the product of the other two. These medians follow whichever modes still carry the heat, so more scattering can raise them.", "The carriers' speed along a direction is only its part that way, and the figures that name no direction are of the mean.", "Branches are counted from the lowest at each wavevector.", "The phonons' mesh has 630 wavevectors, and a listed mode's share of the heat is that of all its equivalent wavevectors together. The modes nearest Γ also stand for the longer waves that the mesh misses, so their shares, and those of the lowest frequencies, depend on the mesh.", "Tunnelling between branches is in the conductivity, and is left out of the shares of the heat and of the medians.", "The heat capacity and the diffusivity too are the vibrations' alone.", "The supercells' electrons are smeared by 0.2 eV, which weakens any anomaly that comes from the Fermi surface.", "Wavevectors q are in the reciprocal axes of the conventional cell.", "The values leave out spin–orbit coupling.", "The remaining notes are on the crystal's structure and ground state.", "r²SCAN binds monovalent Cu in oxides too weakly against divalent Cu and the metal, by about 0.1 eV for each Cu atom in our test against measurement. So it makes Cu₂O unstable against CuO and Cu, though the real one is stable.", "Without a U, r²SCAN can turn an insulating oxide or halide with moments into a metal.", "r²SCAN can give a metal moments that are too large, or that the real one lacks, and can choose the wrong order."], "caution": "The crystal's structure or ground state is in some doubt; see the notes after the results.", "structure": {"cell": {"a": 10.533, "b": 6.314, "c": 5.823, "beta": 119.67}, "sites": [["Ag", "4i", 0.4107, 0, 0.6207], ["Cu", "2a", 0, 0, 0], ["Cu", "2c", 0, 0, 0.5], ["Pt", "4e", 0.25, 0.25, 0], ["O", "4i", 0.2229, 0, 0.1932], ["O", "4i", 0.274, 0, 0.8089], ["O", "8j", 0.0341, 0.2, 0.7651]], "relaxed_in": "r²SCAN", "starting_structure": "a calculated one from the Alexandria database"}, "values": {"conductivity_W_per_m_K": 2.9, "conductivity_by_axis_W_per_m_K": {"a": 2.2, "b": 4.4, "c": 2.0}, "principal_conductivities_W_per_m_K": [2.0, 2.5, 4.4], "isotopically_pure_conductivity_W_per_m_K": 3.0, "conductivity_in_100_nm_grains_W_per_m_K": 2.5, "conductivity_by_axis_within_one_100_nm_grain_W_per_m_K": {"a": 1.8, "b": 3.7, "c": 1.7}, "frequency_below_which_heat_is_carried_in_100_nm_grains_cm-1": {"50%": 62, "90%": 261}, "percent_of_heat_by_the_lowest_three_branches_in_100_nm_grains": 60, "lattice_thermal_diffusivity_mm2_per_s": 0.92, "isochoric_heat_capacity_MJ_per_m3_K": 3.22, "heat_carriers": {"median_free_path_nm": 12, "median_speed_km_per_s": 2.2, "median_lifetime_ps": 5.0, "percent_of_heat_capacity_that_carries_half_the_heat": 1.4}, "heat_carriers_along_the_best_direction": {"median_speed_km_per_s": 2.1, "median_lifetime_ps": 4.1, "percent_of_heat_capacity_that_carries_half_the_heat": 1.1}, "heat_carriers_along_the_worst_direction": {"median_speed_km_per_s": 1.4, "median_lifetime_ps": 4.3, "percent_of_heat_capacity_that_carries_half_the_heat": 0.86}, "frequency_below_which_heat_is_carried_cm-1": {"50%": 54, "90%": 231}, "percent_of_heat_by_frequency_cm-1": {"0 to 50": 42, "50 to 100": 29, "100 to 150": 7, "150 to 200": 10, "200 to 250": 3, "250 to 300": 2, "300 to 350": 2, "350 to 400": 1, "over 400": 5}, "percent_of_heat_by_branch": {"1": 22, "2": 24, "3": 21, "4": 3, "5": 1, "6": 1, "7 to 42": 28}, "modes_that_carry_the_most_heat": [{"branch": 3, "at": "q = (0, 1/7, 0)", "equivalent_wavevectors": 2, "frequency_cm-1": 43, "speed_km_per_s": 5.4, "lifetime_ps": 14, "percent_of_heat": 2.5}, {"branch": 3, "at": "q = (0, 1/7, 1/9)", "equivalent_wavevectors": 4, "frequency_cm-1": 51, "speed_km_per_s": 4.9, "lifetime_ps": 9.3, "percent_of_heat": 2.2}, {"branch": 3, "at": "q = (1/5, 0, 0)", "equivalent_wavevectors": 2, "frequency_cm-1": 32, "speed_km_per_s": 4.3, "lifetime_ps": 22, "percent_of_heat": 2.1}, {"branch": 3, "at": "q = (1/5, 1/7, −1/9)", "equivalent_wavevectors": 4, "frequency_cm-1": 50, "speed_km_per_s": 4.7, "lifetime_ps": 9.6, "percent_of_heat": 2.1}, {"branch": 3, "at": "q = (1/5, 1/7, 0)", "equivalent_wavevectors": 4, "frequency_cm-1": 54, "speed_km_per_s": 5.0, "lifetime_ps": 8.8, "percent_of_heat": 2.1}, {"branch": 3, "at": "q = (0, 0, 1/9)", "equivalent_wavevectors": 2, "frequency_cm-1": 33, "speed_km_per_s": 4.4, "lifetime_ps": 17, "percent_of_heat": 1.8}, {"branch": 2, "at": "q = (0, 1/7, 0)", "equivalent_wavevectors": 2, "frequency_cm-1": 18, "speed_km_per_s": 2.5, "lifetime_ps": 42, "percent_of_heat": 1.6}, {"branch": 2, "at": "q = (1/5, 0, 0)", "equivalent_wavevectors": 2, "frequency_cm-1": 18, "speed_km_per_s": 2.4, "lifetime_ps": 52, "percent_of_heat": 1.6}], "heat_capacity_weighted_anharmonic_linewidth_percent_of_frequency": 3.8, "cubic_forces_at_classical_thermal_displacements_percent_of_harmonic": 22, "four_phonon_percent_of_heat_carrying_phonons_scattering": 11, "tunnelling_percent_of_conductivity": 14}, "ground_state": {"method": "r²SCAN", "program": "dft", "energy_above_hull_meV_per_atom": 12, "magnetic_order": "antiferromagnetic"}, "notes_on_the_results": {"notes": ["The direction of the lowest principal value lies 15° from c.", "The conductivity would be 11% higher without four-phonon scattering, and 1% lower in the relaxation-time approximation.", "Our own correction for the longest sound waves, which phono3py's mesh samples poorly, gives 10% of the conductivity.", "The grains' walls are taken to scatter every phonon. The conductivity in grains includes 0.41 W/(m K) of tunnelling, which was calculated again with the walls' scattering added to the modes' widths. The values by axis within one grain include tunnelling.", "Tunnelling isn't calculated again for the mean values without four-phonon scattering and with one isotope of each element, but is held at 0.41 W/(m K).", "By the fitted force constants, the lowest optical mode at Γ is 98 cm⁻¹, with 98% of its kinetic energy on Ag; and the lowest mode of the waves that double the cell, at q = (1, 0, 1/2), is 35 cm⁻¹, with 51% of its kinetic energy on Pt, 27% on Ag and 15% on O. Under 40 cm⁻¹ the fit can be off by tens of cm⁻¹, and can hide a weak instability. A mode can be low because its atoms are heavy, so these shares needn't show which atom is held most loosely.", "A separate calculation of its harmonic spectrum, by frozen waves, found no imaginary mode at its own wavevectors.", "The remaining notes are on the crystal's structure and ground state.", "The crystal's relaxation began in space group Imma with 14 atoms in the primitive cell, and didn't keep that symmetry.", "Against the structure on which the magnetic orders were first compared, the lowest one's relaxation strains the crystal by up to 3.4% and shifts atoms by up to 0.24 Å."]}, "run_times": {"this_property": ["Drawing of randomly displaced supercells: 2 s on 4 vCPUs (AMD EPYC).", "r²SCAN single point, 54 runs (spin-polarised): from 2.1 min (112 atoms, 12 k-points) to 19 min (140 atoms, 48 k-points) on 16 vCPUs (AMD EPYC), summing to 5.9 h.", "phono3py and FourPhonon, phonon Boltzmann transport with three-phonon scattering and randomly sampled four-phonon processes, after a fit of force constants to given forces (14 atoms, 630 three-phonon q-points): 6.8 min on 16 vCPUs (AMD EPYC).", "Together these used 96 vCPU-hours."]}}